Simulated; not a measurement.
{"formula": "YScSb", "space_group": "P4/nmm", "property": "plasma frequency and Fermi velocity", "method": {"name": "r²SCAN", "program": "The DFT code and BoltzTraP2 26.3.1", "known_error": "In our tests on 28 metals, its plasma frequencies missed the measured ones by 13% in the median and were mostly too high, most of all in the magnets Fe and FeSn, at 1.7 and 2.6 times the measured."}, "notes": ["BoltzTraP2 interpolated the bands from 140 irreducible k-points. The sums over the Fermi surface are at 300 K, without spin–orbit coupling. The plasma frequency is Drude's, unscreened. All electrons are taken to have one mean free path λ, which isn't calculated. Correlations that make electrons heavier are left out.", "These are the figures of the magnetic order that is given, and can change much with that order."], "caution": "The crystal's structure or ground state is in some doubt; see the notes after the results.", "values": {"plasma_frequency_eV": 2.94, "rms_fermi_velocity_1e5_m_per_s": 3.68, "resistivity_times_mean_free_path_1e-16_ohm_m2": 21.7, "lowest_plasma_frequency_eV": 1.74, "highest_plasma_frequency_eV": 3.38, "resistivity_times_mean_free_path_along_best_axis_1e-16_ohm_m2": 16.5, "resistivity_times_mean_free_path_along_worst_axis_1e-16_ohm_m2": 57.8, "spin_polarisation_of_current_percent": 3}, "structure": {"origin_choice": 2, "cell": {"a": 4.341, "c": 8.187}, "sites": [["Y", "2c", 0.25, 0.25, 0.3498], ["Sc", "2a", 0.75, 0.25, 0], ["Sb", "2c", 0.25, 0.25, 0.7356]], "relaxed_in": "r²SCAN", "starting_structure": "a calculated one from the Materials Cloud three-dimensional crystals database, as copied in the data set Massive Atomic Diversity"}, "ground_state": {"method": "r²SCAN", "program": "dft", "energy_above_hull_meV_per_atom": 0, "magnetic_order": "ferromagnetic", "kind_of_order_is_decided_in_this_method": false}, "notes_on_the_results": {"notes": ["The plasma frequency is 3.38 eV in the ab plane and 1.74 along c, with a root mean square of 2.94.", "The resistivity times λ is 16.5 × 10⁻¹⁶ Ω m² in the ab plane and 57.8 along c, with a harmonic mean of 21.7.", "The mean plasma frequency is 2.11 eV for the majority spin and 2.04 eV for the minority spin, which add in squares. In these sums the two spins have 0.39 and 0.24 states per eV and atom, with root-mean-square velocities of 3.36 and 4.14 × 10⁵ m/s. With one relaxation time, the current's spin polarisation is 3%, in favour of the majority spin.", "The remaining notes are on the crystal's structure and ground state.", "Learned potentials relaxed some other structures of this formula and put them higher, and DFT didn't calculate them, so one may still be lower.", "The magnetic order is undecided, since the lowest states are too close to rank with confidence. DFT often gives a metal weak moments that the real one lacks, so this one's may not be real."]}, "run_times": {"this_property": ["r²SCAN single point with band energies, 3 runs (6 atoms, 576 k-points, spin-polarised): from 14 s (bands at 140 k-points) to 16 s (bands at 60 k-points) on 16 vCPUs, summing to 45 s.", "BoltzTraP2, band interpolation and Boltzmann transport, 2 runs (6 atoms): 3 s (8 bands, 60 irreducible k-points) and 3 s (9 bands, 140 irreducible k-points) on 4 vCPUs (AMD EPYC).", "Together these used 12 vCPU-minutes."]}}